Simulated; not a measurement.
{"formula": "Co4NiGa5", "space_group": "P4/mmm", "property": "magnetocrystalline anisotropy and orbital moments", "method": {"name": "r²SCAN with spin–orbit coupling, in the projected form, by second variation, summed by tetrahedra", "program": "dft", "known_error": "On 20 ferromagnetic metals in our tests, given their measured structures and orders, it had the measured easy direction for 16 and the anisotropy constant within a factor of two for 10, but another order can reverse its sign. r²SCAN has no unique form for spins that can tilt. On 60 random magnets with small cells, in the DFT code but with smearing, older PAW data and coarser k-meshes, the spin–orbit part in its multicollinear form, which we trust less, differed from the projected form's by a median of 21%, and had the other sign for 6. In the projected form, second variation came within 10% of self-consistent runs for 56 of the 58 of those that had both."}, "notes": ["The anisotropy is for 0 K, and includes the dipolar energy. We haven't tested the orbital moments against measurements.", "The remaining notes are on the crystal's structure and ground state.", "r²SCAN puts the magnetic metals Cr, Fe and Co too low in energy beside many of their compounds, so one that has been made can seem unstable, most of all where that element is among its competing phases.", "r²SCAN can give a metal moments that are too large, or that the real one lacks, and can choose the wrong order."], "caution": "Some of these results are doubtful; see the notes after them.", "structure": {"cell": {"a": 2.862, "c": 14.33}, "sites": [["Co", "2g", 0, 0, 0.1991], ["Co", "2g", 0, 0, 0.3999], ["Ni", "1a", 0, 0, 0], ["Ga", "1d", 0.5, 0.5, 0.5], ["Ga", "2h", 0.5, 0.5, 0.1013], ["Ga", "2h", 0.5, 0.5, 0.3007]], "relaxed_in": "r²SCAN", "starting_structure": "a calculated one from the Alexandria database"}, "values": {"anisotropy_constant_MJ_per_m3": 0.066, "anisotropy_energy_meV_per_magnetic_atom": 0.012, "easy_axis": "a", "hard_axis": "c", "direction_is_clear_of_the_k_point_error": true, "orbital_moments_μB": {"spins along a": {"Co1": 0.04, "Co2": 0.033, "Ni": 0.007}, "spins along b": {"Co1": 0.036, "Co2": 0.027, "Ni": 0.006}}}, "ground_state": {"method": "r²SCAN", "program": "dft", "energy_above_hull_meV_per_atom": 16, "magnetic_order": "antiferromagnetic"}, "notes_on_the_results": {"notes": ["In the calculated order, spins are opposed in half of the Co1–Co1 pairs at 2.86 Å and in 2/5 of the Co2–Co2 pairs at 2.86 Å. An element's sites are numbered as they come in the structure. The real crystal's pattern can be another.", "Spin–orbit coupling is added to the collinear state by second variation. In r²SCAN the spin moments within atomic spheres are Co1 ±0.91, Co2 ±0.78, Ni ±0.10 μB.", "The easiest direction is a. Spins along b cost 0.0121 meV per magnetic atom more, and along c, the hardest, 0.0137. The barrier between the first two is K = 0.066 MJ/m³, to within about 0.009 from the k-points and how they are summed. The order has less symmetry than the crystal, and this is for the domain whose spins are reversed by the shortest step along b and kept by that along a.", "In meV per magnetic atom, the energy along b less that along a is made of +0.0066 from spin–orbit coupling in second variation with smearing, −0.0024 from removing the smearing and +0.0079 from the dipolar fields between the atoms (without a sample's shape). Half the change in each element's spin–orbit energy is Co +0.0190, Ni −0.0009, Ga −0.0109. That splits what two elements cause together equally between them, and would add up to the first part if second order were exact.", "Orbital moments are means over a site's atoms, projected on orthogonalised (Löwdin) atomic orbitals, in second variation, and positive where parallel to the atom's spin.", "The elements' parts nearly cancel, so second variation may be far off a self-consistent result.", "The dipolar part is summed over the spin density of the run without spin–orbit coupling. It leaves out each atom's field on itself, taking an atom to be all the points that lie nearest to it. With touching spheres as the atoms, it would be +0.0073 meV per magnetic atom, in place of +0.0079.", "In its projected form, r²SCAN sees the spin density only along the direction that is being tested, so a tilt of the spins away from that direction has no exchange field.", "The finest k-mesh has 1,600 points. The directions' energies are summed on it by tetrahedra, which have no smearing but converge more slowly with the k-mesh. The density, the spin and orbital moments and the elements' shares have a Gaussian smearing of 0.1 eV. The PAW data and the cutoff, of 561 eV, are the defaults of the DFT code.", "The remaining notes are on the crystal's structure and ground state.", "In its magnetic order, a distortion strains the crystal by up to 1.7%, which is averaged out in the structure that is given."]}, "run_times": {"this_property": ["r²SCAN single point (20 atoms, 200 k-points, spin-polarised): 32 s on 8 vCPUs (Intel Xeon).", "NumPy and SciPy, dipolar sum over the spin density: 8 s on 8 vCPUs (Intel Xeon).", "r²SCAN single point with force-theorem magnetic anisotropy, continued from the converged state (20 atoms, 200 k-points, 1,600-point k-mesh for the non-self-consistent bands, spin-polarised): 11 min on 8 vCPUs (Intel Xeon).", "Together these used 90 vCPU-minutes."]}}